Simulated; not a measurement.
{"formula": "MgB12C2", "space_group": "C2/c", "property": "lattice thermal conductivity", "of": {"temperature_K": 600}, "method": {"name": "the phonons' Boltzmann equation with three-phonon, four-phonon and isotope scattering, and wave-like tunnelling between branches, on forces from r²SCAN", "program": "The DFT code, phono3py 4.13 and FourPhonon 1.3, with our own scripts for the force constants", "known_error": "In our test of r²SCAN near 300 K on 44 crystals that are bonded in three dimensions, it lay typically 13% above single crystals' measured values and 50% above polycrystals', and one in ten was off by a factor of 2."}, "notes": ["The conductivity is a mean over directions, for the perfect lattice as it is at 0 K, whether or not that survives to this temperature.", "The force constants were fitted to the forces in 70 randomly displaced supercells, with Born charges found by perturbation theory with r²SCAN.", "The strongest bonds set the cubic forces' share, which says little of a loosely held atom.", "The carriers' medians are weighted by the heat that each mode carries, and that of the free path needn't be the product of the other two. These medians follow whichever modes still carry the heat, so more scattering can raise them.", "Branches are counted from the lowest at each wavevector.", "The phonons' mesh has 150 wavevectors, and a listed mode's share of the heat is that of all its equivalent wavevectors together. The modes nearest Γ also stand for the longer waves that the mesh misses, so their shares, and those of the lowest frequencies, depend on the mesh.", "Tunnelling between branches is in the conductivity, and is left out of the shares of the heat and of the medians.", "The crystal is taken as perfectly ordered, and any mixing of its elements on one kind of site, as in a solid solution, would usually lower the conductivity, and greatly if their masses differ widely.", "Wavevectors q are in the reciprocal axes of the conventional cell.", "The remaining notes are on the crystal's structure and ground state.", "The gap in r²SCAN is typically 20 to 30% too narrow, by our tests."], "values": {"conductivity_W_per_m_K": 20, "conductivity_by_axis_W_per_m_K": {"a": 21, "b": 16, "c": 20}, "principal_conductivities_W_per_m_K": [16, 18, 25], "isotopically_pure_conductivity_W_per_m_K": 21, "conductivity_in_100_nm_grains_W_per_m_K": 14, "conductivity_by_axis_within_one_100_nm_grain_W_per_m_K": {"a": 15, "b": 10, "c": 14}, "frequency_below_which_heat_is_carried_in_100_nm_grains_cm-1": {"50%": 276, "90%": 599}, "percent_of_heat_by_the_lowest_three_branches_in_100_nm_grains": 39, "lattice_thermal_diffusivity_mm2_per_s": 4.5, "isochoric_heat_capacity_MJ_per_m3_K": 4.37, "heat_carriers": {"median_free_path_nm": 27, "median_speed_km_per_s": 7.6, "median_lifetime_ps": 3.6, "percent_of_heat_capacity_that_carries_half_the_heat": 0.77}, "frequency_below_which_heat_is_carried_cm-1": {"50%": 178, "90%": 536}, "percent_of_heat_by_frequency_cm-1": {"0 to 100": 12, "100 to 200": 41, "200 to 300": 14, "300 to 400": 13, "400 to 500": 8, "500 to 600": 5, "600 to 700": 4, "over 700": 3}, "percent_of_heat_by_branch": {"1": 19, "2": 20, "3": 16, "4": 0, "5": 5, "6": 5, "7 to 90": 36}, "modes_that_carry_the_most_heat": [{"branch": 3, "at": "q = (0, 0, 1/5)", "equivalent_wavevectors": 2, "frequency_cm-1": 132, "speed_km_per_s": 14, "lifetime_ps": 10, "percent_of_heat": 4.1}, {"branch": 3, "at": "q = (1/5, 0, 0)", "equivalent_wavevectors": 2, "frequency_cm-1": 131, "speed_km_per_s": 14, "lifetime_ps": 9.6, "percent_of_heat": 3.7}, {"branch": 2, "at": "q = (0, 1/3, 0)", "equivalent_wavevectors": 2, "frequency_cm-1": 116, "speed_km_per_s": 8.7, "lifetime_ps": 15, "percent_of_heat": 3.6}, {"branch": 3, "at": "q = (0, 1/3, 0)", "equivalent_wavevectors": 2, "frequency_cm-1": 154, "speed_km_per_s": 10, "lifetime_ps": 8.8, "percent_of_heat": 3.0}, {"branch": 1, "at": "q = (0, 0, 1/5)", "equivalent_wavevectors": 2, "frequency_cm-1": 85, "speed_km_per_s": 8.6, "lifetime_ps": 18, "percent_of_heat": 2.8}, {"branch": 2, "at": "q = (1/5, 0, 0)", "equivalent_wavevectors": 2, "frequency_cm-1": 91, "speed_km_per_s": 9.5, "lifetime_ps": 14, "percent_of_heat": 2.6}, {"branch": 1, "at": "q = (1/5, 0, 0)", "equivalent_wavevectors": 2, "frequency_cm-1": 85, "speed_km_per_s": 8.6, "lifetime_ps": 16, "percent_of_heat": 2.5}, {"branch": 2, "at": "q = (0, 0, 1/5)", "equivalent_wavevectors": 2, "frequency_cm-1": 91, "speed_km_per_s": 9.4, "lifetime_ps": 13, "percent_of_heat": 2.4}], "heat_capacity_weighted_anharmonic_linewidth_percent_of_frequency": 0.69, "cubic_forces_at_classical_thermal_displacements_percent_of_harmonic": 15, "four_phonon_percent_of_heat_carrying_phonons_scattering": 5, "tunnelling_percent_of_conductivity": 7}, "structure": {"cell": {"a": 7.243, "b": 8.759, "c": 7.239, "beta": 105.33}, "sites": [["Mg", "4e", 0, 0.1672, 0.25], ["B", "8f", 0.0752, 0.2529, 0.9786], ["B", "8f", 0.103, 0.083, 0.8523], ["B", "8f", 0.1026, 0.4239, 0.8534], ["B", "8f", 0.1303, 0.3611, 0.6201], ["B", "8f", 0.1312, 0.1442, 0.6184], ["B", "8f", 0.2283, 0.2504, 0.8254], ["C", "8f", 0.2471, 0.0406, 0.4977]], "relaxed_in": "r²SCAN", "starting_structure": "a calculated one from the Open Quantum Materials Database"}, "ground_state": {"method": "r²SCAN", "program": "dft", "energy_above_hull_meV_per_atom": 0, "magnetic_order": "none"}, "notes_on_the_results": {"notes": ["The direction of the lowest principal value lies along b.", "The conductivity would be 6% higher without four-phonon scattering, and unchanged in the relaxation-time approximation.", "Our own correction for the longest sound waves, which phono3py's mesh samples poorly, gives 17% of the conductivity.", "The grains' walls are taken to scatter every phonon. The conductivity in grains includes 1.3 W/(m K) of tunnelling, which was calculated again with the walls' scattering added to the modes' widths. The values by axis within one grain include tunnelling.", "Tunnelling isn't calculated again for the mean values without four-phonon scattering and with one isotope of each element, but is held at 1.3 W/(m K).", "By the fitted force constants, the lowest optical mode at Γ is 197 cm⁻¹, with 94% of its kinetic energy on Mg; and the lowest mode of the waves that double the cell, at q = (1/2, 1/2, 1/2), is 166 cm⁻¹, moving the atoms mostly along b, with 55% of its kinetic energy on Mg and 40% on B. A mode can be low because its atoms are heavy, so these shares needn't show which atom is held most loosely.", "A separate calculation of its harmonic spectrum, by frozen waves, found no imaginary mode at its own wavevectors."]}, "run_times": {"this_property": ["Drawing of randomly displaced supercells: 4 s on 4 vCPUs (AMD EPYC).", "r²SCAN single point, 74 runs: from 6 s (90 atoms, 12 k-points) to 42 s (150 atoms, 12 k-points) on 16 vCPUs, summing to 16 min.", "r²SCAN DFPT permittivity and Born charges with their ground state (30 atoms, 63 k-points, further k-points of its own for the field's response): 33 s on 16 vCPUs (AMD EPYC).", "phono3py and FourPhonon, phonon Boltzmann transport with three-phonon scattering and randomly sampled four-phonon processes, after a fit of force constants to given forces (30 atoms, 150 three-phonon q-points): 12 min on 16 vCPUs (AMD EPYC).", "Together these used 7.7 vCPU-hours."]}}